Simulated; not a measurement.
{"property": "XPS core-level shifts at a defect", "host": "wurtzite AlN", "formula": "AlN", "space_group": "P6_3mc", "defect": "Be on a site of Al next to Hf on a site of Al", "symbol": "Be_Al–Hf_Al(0)", "charge": 0, "series": ["Core-level shifts of Be in wurtzite AlN", "Core-level shifts of Hf in wurtzite AlN", "Core-level shifts of the host's atoms around a guest on a site of Al next to Hf on a site of Al in wurtzite AlN"], "method": "Every value is calculated by DFT, and not measured, in the plane-wave PAW program VASP 6.6.1. The cell has 160 sites, on a lattice from r²SCAN in our DFT code, with one mean-value k-point, a cutoff of 410 eV and the PAW files Al_GW, Be_GW, Hf_sv_GW and N. The start is the lowest state of this charge in an earlier search of many sites, shapes and spins, in r²SCAN and HSE06. Its relaxation is in the meta-GGA r²SCAN, as a closed shell. That state's bonds, charges and core levels are used to choose at most three atoms, within 5.5 Å of the defect. On that structure, r²SCAN, the screened hybrid HSE06 and the GGA PBEsol give each one's binding energy as the difference of two total energies (ΔSCF), without and with a whole core hole. Its electron leaves the cell, the valence electrons relax, and the atoms and the other core electrons are held. The hole has no spin, and there is no spin–orbit coupling. Such an energy holds a constant of the PAW file, so only its shift is given, from a reference in the same supercell. Our own code aligns each cell with the perfect one by its far atoms' core levels, and takes out the potential of a charged defect's images, as Kumagai and Oba's point charges (Phys. Rev. B 89, 195205) in the crystal's calculated static permittivity. Bader charges are from critic2, with the smooth valence density summed in the whole density's basins, so they can differ from all-electron ones. The warm-ups start from neutral atoms' density, which in a charged cell draws a harmless warning from VASP's mixer (BRMIX).", "definitions": "A positive shift is to a higher binding energy. It's that between two peaks of one sample, with one Fermi level, in the limit of few defects. A defect that moves the Fermi level also moves all the peaks together, which isn't counted. A charged defect's own potential is counted, with no screening by free carriers or by a nearby defect of the other sign. The initial-state part is from the Kohn–Sham core level in the ground state, and the screening part is the rest, which is negative where the electrons screen the hole better than at the reference. The final state is the one that an SCF with a closed shell reached, and there are no satellites, widths or intensities. Few atoms lie beside a dilute defect, so a shift doesn't show that its peak could be seen. A small v is a vacancy.", "lab_check": "This method missed its lab check, whose mark was a mean miss of 25%. On 36 shifts of a host's atom with one or two known bonds changed, r²SCAN's mean miss was 0.63 eV, or 56% of the measured shifts' mean size (59% in HSE06 and 52% in PBEsol). Of the 34 that were measured at 0.3 eV or more, it gave 33 the right sign and 1 almost no shift, but it gave the smaller shift of Si–H in silicon the wrong sign. All are lines of O, C, Si, Ge or As, so no metal's line was checked, and none was measured at a lone defect in a bulk crystal. They are of the same bond at a surface, at an interface or in a film, where its strain, screening and charge differ. Our shift was too large in 13 of the 14 where our defect was charged (mostly O–H), and too small in 15 of the 22 where it was neutral. On 6 shifts between two forms of a guest, mostly in heavily doped or implanted samples, r²SCAN's mean miss was 2.55 eV (89%), with every sign right. Most of that miss is from two shifts in SiO₂ between forms of opposite charge, which it made about 2.5 times too large.", "known_error": "In our tests in r²SCAN, a cell about twice as large moved 35 shifts at 16 charged defects by a mean 0.02 eV (1.5% of their mean size) and at most 0.08, and 12 shifts at 6 neutral ones by a mean 0.04 eV (6%) and at most 0.15, at a deep defect in silicon. A cutoff of 600 eV with harder PAW files for the light elements moved 20 shifts by a mean 0.01 eV (0.7%). Like atoms' core levels in the perfect cells differ by up to 0.04 eV, and mostly by under 0.01, so a shift of under 0.1 eV means little. Searching 61 defects again, with three times the random moves, found a lower state at 7 of their 183 stable charges (4%).", "notes": ["For Be 1s, r²SCAN's initial-state shifts are rough, and so are its screening parts. The whole shifts aren't affected.", "In our tests on a few gas molecules, this PAW file for Hf, with its frozen core, made Hf 4f shifts from the HfO₂ molecule's line about 0.3 eV (19%) larger than all-electron ΔSCF's in PySCF."], "lines": [{"line": "Be 1s", "atom": "Be1", "which": "the defect's own Be", "neighbours_in_r²SCAN": "4 N at 1.79 to 1.91 Å", "Bader_charge_in_r²SCAN_e": 1.7, "against": "the line of Be_Al(-1) in the same crystal", "shift_eV": {"r²SCAN": 0.63, "HSE06": 0.63, "PBEsol": 0.61}, "agreement_between_methods": "The three methods agree on the sign. They span 0.02 eV, or 3% of their mean size.", "alignment_and_images_included_in_r²SCAN_eV": 0.49, "reference_sites_in_r²SCAN": [{"neighbours": "4 N at 1.83 to 1.84 Å", "Bader_charge_e": 1.7}]}, {"line": "Hf 4f", "atom": "Hf2", "which": "the defect's own Hf", "neighbours_in_r²SCAN": "5 N at 2.00 to 2.77 Å", "Bader_charge_in_r²SCAN_e": 2.24, "against": "the line of Hf_Al(+1) in the same crystal", "shift_eV": {"r²SCAN": -0.63, "HSE06": -0.63, "PBEsol": -0.61}, "agreement_between_methods": "The three methods agree on the sign. They span 0.02 eV, or 3% of their mean size.", "alignment_and_images_included_in_r²SCAN_eV": -0.48, "reference_sites_in_r²SCAN": [{"neighbours": "5 N at 2.02 to 2.92 Å", "Bader_charge_e": 2.23}]}, {"line": "N 1s", "atom": "N5", "which": "the N whose bonds the defect changes most, or one of several such, which is on or near a site of its own, 1.8 Å from the nearest part of the defect", "neighbours_in_r²SCAN": "1 Be at 1.84 Å, 2 Al at 1.87 Å and 1 Hf at 2.00 Å", "Bader_charge_in_r²SCAN_e": -2.15, "against": "the line of N in the perfect crystal", "shift_eV": {"r²SCAN": -0.36, "HSE06": -0.34, "PBEsol": -0.32}, "agreement_between_methods": "The three methods agree on the sign. They span 0.04 eV, or 12% of their mean size.", "parts_in_r²SCAN_eV": {"initial_state": -0.14, "screening": -0.22}, "alignment_and_images_included_in_r²SCAN_eV": 0.02, "reference_sites_in_r²SCAN": [{"neighbours": "4 Al at 1.89 to 1.90 Å", "Bader_charge_e": -2.4}]}], "structure_in_r²SCAN": {"shape": "One Be lies on a 4-fold site of Al, with 4 N at 1.79 to 1.91 Å. One Hf lies on a 4-fold site of Al, with 5 N at 2.00 to 2.77 Å. Those two atoms are 2.97 Å apart.", "largest_force_eV_per_Å": 0.02, "triplet_above_the_closed_shell_at_this_structure_and_k_point_eV": 5.14, "nearest_and_most_shifted_atoms": {"columns": "atom, x, y and z (Å from the defect's middle), Bader charge (e), and initial-state shift (eV; Al 2p, Be 1s, Hf 4f and N 1s) from its own site in the perfect crystal, or for one of the defect's own atoms from its reference", "rows": ["Be1 0.804 0.465 -1.162 +1.70 +0.62", "Hf2 -0.804 -0.464 1.162 +2.24 -0.62", "N3 2.233 -0.450 -1.717 -2.40 -0.47", "N4 0.730 2.162 -1.717 -2.40 -0.47", "N5 0.872 0.505 0.678 -2.15 -0.14", "N6 -0.809 -0.466 -1.608 -2.38 +0.11", "N7 -2.525 0.509 0.697 -2.19 +0.23", "N8 -0.824 -2.444 0.697 -2.19 +0.23", "N9 -0.829 -0.477 3.250 -2.22 +0.46", "Al10 2.258 -0.467 -3.595 +2.40 -0.21", "Al11 0.725 2.192 -3.596 +2.40 -0.20", "Al12 3.795 0.418 -1.155 +2.40 -0.20", "Al13 2.262 3.082 -1.152 +2.40 -0.20", "Al14 -0.821 -2.313 -1.212 +2.40 +0.01", "Al15 -2.415 0.446 -1.213 +2.40 +0.01", "Al16 -0.807 -0.464 -3.550 +2.39 +0.13"]}, "references": {"Be_Al(-1)": "One Be lies on a 4-fold site of Al, with 4 N at 1.83 to 1.84 Å.", "Hf_Al(+1)": "One Hf lies on a 4-fold site of Al, with 5 N at 2.02 to 2.92 Å."}, "primitive_cell_Å": ["3.1071 0.0000 0.0000", "-1.5536 2.6908 0.0000", "0.0000 0.0000 4.9789"], "supercell_matrix": [[-4, 0, 0], [1, -2, 2], [2, 5, 0]], "nearest_image_Å": 12.4}, "run_times": ["r²SCAN relaxation in VASP, with core levels and a triplet's single point, 3 runs (160 atoms): 390 to 933 s each on 16 vCPUs (Intel Xeon).", "r²SCAN relaxation of the perfect cell in VASP, with core levels (160 atoms): 205 s on 16 vCPUs (AMD EPYC).", "r²SCAN single point in VASP, and its Bader charges in critic2, 4 runs (160 atoms): 183 to 406 s each on 16 vCPUs (AMD EPYC, Intel Xeon).", "r²SCAN single points without a core hole and with each, in VASP, from a semilocal warm-up, 4 runs (160 atoms): 277 to 1,070 s each on 16 vCPUs (AMD EPYC).", "HSE06 single point without a core hole, in VASP, from a semilocal warm-up, 4 runs (160 atoms): 310 to 727 s each on 16 vCPUs (AMD EPYC, Intel Xeon).", "HSE06 single point with a core hole, in VASP, from a semilocal warm-up, 6 runs (160 atoms): 400 to 740 s each on 16 vCPUs (AMD EPYC).", "PBEsol single points without a core hole and with each, in VASP, from a semilocal warm-up, 4 runs (160 atoms): 100 to 372 s each on 16 vCPUs (AMD EPYC, Intel Xeon).", "PBEsol single point without a core hole, in VASP, from a semilocal warm-up (160 atoms): 59 s on 16 vCPUs (Intel Xeon)."]}